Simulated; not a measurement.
{"formula": "MgZnS2", "space_group": "Pmc2_1", "property": "point defect", "of": {"defect": "Mg on Zn's site"}, "method": {"name": "HSE06 supercell at one k-point, with the atoms held where r²SCAN left them after a search in PBEsol, and corrected for its size", "program": "VASP 6.6.1, with our DFT code for the band gap and the permittivities, and pydefect 0.10.1 for the correction"}, "notes": ["Charges from +2 to −2 were calculated, in a supercell of 48 atoms whose images lie 10.1 Å apart. There, at one mean-value k-point, away from Γ, VASP relaxed 17 defect structures with PBEsol, and then, with r²SCAN, the best at each charge that the defect held. A relaxation stops, often at its first step in the second functional, once it is predicted to gain under 4 meV more in the first or 8 meV in the second, and that gain is counted. One that runs out of steps may have up to 50 meV left. The size correction (after Kumagai and Oba) uses a static permittivity of 7.1 to 7.6 by axis.", "VASP then ran HSE06 on one of the defect's structures and on the perfect cell, with the atoms held. Those are the states that were stable in r²SCAN or might become so, and the hybrid hasn't tested any other charge. The valence-band top is the perfect cell's highest level, moved by r²SCAN's step from its k-point to the true top, and the gap of 3.9 eV is HSE06's by our DFT code.", "An electron that might trap itself beside it wasn't sought. Only the nearest neighbours are listed, so longer bonds may be left out.", "The remaining notes are on the crystal's structure and ground state.", "The gap in r²SCAN is typically 20 to 30% too narrow, by our tests."], "caution": "Some of these results are doubtful; see the notes after them.", "structure": {"cell": {"a": 3.906, "b": 6.795, "c": 6.368}, "sites": [["Mg", "2a", 0, 0.1708, 0], ["Zn", "2b", 0.5, 0.336, 0.5], ["S", "2a", 0, 0.1737, 0.3853], ["S", "2b", 0.5, 0.3434, 0.8679]], "relaxed_in": "r²SCAN", "starting_structure": "a calculated one from the Alexandria database"}, "values": {"host_band_gap_eV": 3.88, "stable_charges": [0], "transition_levels": []}, "ground_state": {"method": "r²SCAN", "program": "our DFT code", "energy_above_hull_meV_per_atom": 26, "magnetic_order": "none"}, "notes_on_the_results": {"notes": ["The defect is neutral at every Fermi level, with no level found in the gap. No positive state was found to be stable in the gap. No negative state was found to be stable in the gap.", "Counting from the valence-band top, the study from r²SCAN's energies, in the same gap, has no level in the gap.", "At a charge of 0, it has 4 S at 2.44 Å, where Zn had 4 S at 2.35 Å.", "HSE06 often makes so wide a gap too narrow, by a few tenths of an eV or, in the widest, by over 2 eV, so levels may lie further from one edge or both than is given, and one just inside the true gap may be missed."], "on_the_method": {"known_error": "This sort of defect wasn't checked systematically, but donors' levels deeper than 0.1 eV were 0.3 eV from measured ones on average, and anion vacancies' 0.5 eV."}}, "run_times": {"this_property": ["Our DFT code, r²SCAN single point (8 atoms, 54 k-points): 7 s on 4 vCPUs (AMD EPYC).", "Our DFT code, HSE06 single point with band energies (8 atoms, 45 k-points, bands at 1 k-point): 25 s on 16 vCPUs (AMD EPYC).", "Our DFT code, r²SCAN single point with band energies (8 atoms, 128 k-points, bands at 4 k-points): 10 s on 4 vCPUs (AMD EPYC).", "Our DFT code, r²SCAN DFPT Γ-point phonons, permittivity and Born charges with their ground state (8 atoms, 54 k-points, further k-points of its own for the field's response): 44 s on 16 vCPUs (Intel Xeon).", "pydefect, finite-size charge corrections, 17 runs: 2 to 5 s each on 4 vCPUs (AMD EPYC), summing to 55 s.", "Its runs, timed or not, include those on the perfect crystal, and the semilocal search for the defect's structures."]}}